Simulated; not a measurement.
{"formula": "HfPt7Ge2", "space_group": "I4/mmm", "property": "electric field gradients and quadrupole couplings", "method": {"name": "r²SCAN", "program": "dft", "known_error": "These runs use's own PAW data, which differ from the ground state's."}, "notes": ["The gradients are for atoms at rest. Vzz is the tensor's principal value of largest size. A coupling is the size of eQVzz/h, for the isotope's tabulated quadrupole moment Q (Stone, IAEA, INDC(NDS)-0833, 2021). A site's number counts its element's sites in the structure's order.", "Spin–orbit coupling is left out, which can move the gradients at and beside Hf and Pt. In our tests it moved some heavy elements' by next to nothing, and Bi's in Bi₂Se₃ by over half."], "caution": "Some of these results are doubtful; see the notes after them.", "structure": {"cell": {"a": 4.022, "c": 20.251}, "sites": [["Hf", "2a", 0, 0, 0], ["Pt", "2b", 0, 0, 0.5], ["Pt", "4d", 0, 0.5, 0.25], ["Pt", "8g", 0, 0.5, 0.0984], ["Ge", "4e", 0, 0, 0.3256]], "relaxed_in": "r²SCAN", "starting_structure": "a guess, made by putting other elements into another crystal's structure, and relaxing or resizing it with learned potentials"}, "values": {"sites": {"Hf": {"Vzz_1e21_V_per_m2": -3.86, "asymmetry": 0.0, "isotope": "177Hf", "quadrupole_coupling_size_MHz": 315, "highest_NQR_line_MHz": 67.4}, "Pt1": {"Vzz_1e21_V_per_m2": -10.8, "asymmetry": 0.0, "Vzz_axis": "along c"}, "Pt2": {"Vzz_1e21_V_per_m2": 9.47, "asymmetry": 0.0, "Vzz_axis": "along c"}, "Pt3": {"Vzz_1e21_V_per_m2": -7.52, "asymmetry": 0.68, "Vzz_axis": "at right angles to c"}, "Ge": {"Vzz_1e21_V_per_m2": 0.38, "asymmetry": 0.0, "isotope": "73Ge", "quadrupole_coupling_size_MHz": 1.82, "highest_NQR_line_MHz": 0.303}}}, "ground_state": {"method": "r²SCAN", "program": "dft", "energy_above_hull_meV_per_atom": 17, "magnetic_order": "none"}, "notes_on_the_results": {"notes": ["By Löwdin's projections in the DFT code, Pt1's d orbitals hold 9.01 electrons, and dxy + dx²−y² − (dxz + dyz)/2 − dz² is −0.02, with z along the axis of Vzz; Pt2's d orbitals hold 9.03 electrons, and dxy + dx²−y² − (dxz + dyz)/2 − dz² is −0.02, with z along the axis of Vzz; Pt3's d orbitals hold 8.99 electrons, and dxy + dx²−y² − (dxz + dyz)/2 − dz² is +0.08, with z along the axis of Vzz. These counts move charge from anions to cations, so they compare only between sites with like neighbours, and to about 0.03 electron. A positive imbalance makes Vzz more positive, but uneven p orbitals, which aren't counted, often outweigh it.", "The gradient at Pt1, Pt2 and Pt3 is what is left of large parts that cancel.", "At Hf and Ge, a coarser mesh of k-points may change the gradient by up to a quarter, or by 0.04 × 10²¹ V/m² where it is small.", "We haven't compared a gradient at Pt1, Pt2 and Pt3 with measurement, so the known error doesn't cover it."]}, "run_times": {"this_property": ["r²SCAN single point with electric field gradients (10 atoms, 2,700 k-points): 2.0 min on 4 vCPUs (Intel Xeon).", "r²SCAN single point with electric field gradients on a coarser k-mesh as a check (10 atoms, 1,152 k-points): 31 s on 4 vCPUs (Intel Xeon).", "r²SCAN single point (10 atoms, 576 k-points): 28 s on 4 vCPUs (AMD EPYC).", "Together these used 12 vCPU-minutes."]}}